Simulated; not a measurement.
{"formula": "AuSbS", "space_group": "P2_13", "property": "band gap", "method": {"name": "HSE06, without phonons or spin–orbit coupling", "program": "dft", "known_error": "In our tests HSE06 closed several narrow gaps, of up to 0.3 eV, and an optical one of 0.75 eV. A zero can also be false where the real crystal has a lower symmetry."}, "notes": ["The calculation keeps the crystal's symmetry, so it could miss a gap that needs orbitals or charges to order, or atoms to pair."], "structure": {"cell": {"a": 6.512}, "sites": [["Au", "4a", 0.0053, 0.0053, 0.0053], ["Sb", "4a", 0.3836, 0.3836, 0.3836], ["S", "4a", 0.6012, 0.6012, 0.6012]], "relaxed_in": "r²SCAN", "starting_structure": "a calculated one from the Alexandria database"}, "values": {"band_gap_eV": 0.0, "band_gap_with_spin_orbit_eV": null}, "ground_state": {"method": "r²SCAN", "program": "dft", "energy_above_hull_meV_per_atom": 103, "band_gap_eV": 0.0, "band_gap_with_spin_orbit_eV": 0.0, "magnetic_order": "none"}, "notes_on_the_results": {"notes": ["HSE06 with spin–orbit coupling wasn't run, since so plain a metal would have no gap with it either."]}, "run_times": {"this_property": ["HSE06 single point with band energies (12 atoms, 54 k-points, bands at 7 k-points): 26 s on 16 vCPUs (AMD EPYC)."]}}